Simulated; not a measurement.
{"material": "amorphous In₄₇Zn₃₀Al₁₂Sn₁₁ oxide", "family": "amorphous oxide semiconductors", "design": {"base": "In", "second": "Al", "second_percent": 12, "third": "Sn", "third_percent": 11, "fourth": "Zn", "fourth_percent": 30}, "nominal_atomic_percent": {"Al": 4.99, "In": 19.54, "O": 58.42, "Sn": 4.57, "Zn": 12.47}, "method": "The learned potential PET-MAD-S 1.6 cooled 6 melts of about 98 atoms (starting temperature 2900 to 3500 K) at 63 to 210 K/ps, with its pressure corrected to DFT's, to 45% of their starting temperature, and then to 300 K in a few ps. r²SCAN+rVV10 then relaxed each glass's atoms and volume at 0 K. Springs kept the hot anions from pairing. So fast a quench leaves more disorder than a real glass has, and the composition may really crystallise or unmix. VASP then calculated the cells in r²SCAN+rVV10 at one k-point, without spin. A cell counts as relaxed if no force is over 0.15 eV/Å. A learned potential proposes how the ions follow a strain or a field, and directions in which it slides are pinned. That can leave one cell's modulus a fifth too high. The moduli are Voigt's averages, an upper bound. Neighbours are counted within 1.32 times the cation's usual distance to its three nearest anions, and their means are over the cations. The mean bond length averages each kind of bond's median. The formation energy is from the elements' crystals and molecules, whose runs had their own cutoff and k-meshes, with no correction. The electrons' responses are plain r²SCAN's. ε∞ is from our DFT code, by perturbation theory on a 3×3×3 mesh, with the cells as VASP had relaxed them. The ions' part of κ is VASP's, with Born charges from a finite field at one k-point. The spectrum is VASP's, of independent electrons on a 3×3×3 mesh, with the empty bands raised by HSE06's shift. Tauc's line is fitted where α is 30,000 to 200,000 per cm, and no gap is given where it ends well below the cells' lowest transitions. The index is at 633 nm, from our DFT code's ε∞, with that spectrum's dispersion.", "check_against_measurements": {"summary": "Against measurements on dense films and bulk glasses of oxides and oxynitrides, this method's mean error, and its root-mean-square error in a change, were: density 1% low and 5% (45 cases); Young's modulus 18% low and 21% (29 cases); index 1% high and 3% (34 cases); dielectric constant κ 3% low and 37% (76 cases); Tauc gap 13% low and 23% (31 cases, and 1 with no value). Over amorphous materials of all sorts, they were 1% high and 2% for 50 bond lengths, and 1% high and 13% for 53 coordination numbers. No formation energy or thermal conductivity was compared. Those cases had ε∞ from VASP's finite field at one k-point, so the index and κ with our DFT code's ε∞ haven't been compared with measurements.", "properties": {"density": {"bar": "met", "least_change_taken_as_resolved": "12%"}, "Young's modulus": {"bar": "missed, with an error in a change of 21% (23% among films), against a bar of 11% and 64% for predicting no change", "least_change_taken_as_resolved": "26%"}, "refractive index": {"bar": "missed, with an error in a change of 4.1% among films, against a bar of 3.5% and 19% for predicting no change", "least_change_taken_as_resolved": "7%"}, "dielectric constant κ": {"bar": "missed, with an error in a change of 37% (45% among films), against a bar of 15% and 90% for predicting no change", "least_change_taken_as_resolved": "57%"}, "mean bond length": {"bar": "missed, with an error in a change of 2.7% among films, against a bar of 2% and 22% for predicting no change", "least_change_taken_as_resolved": "4%"}, "mean coordination number": {"bar": "missed, with an error in a change of 13% (15% among films), against a bar of 10% and 69% for predicting no change", "least_change_taken_as_resolved": "17%"}}}, "density_g_per_cm3": {"mean": 6.116, "standard_error": 0.061, "cells": 6}, "youngs_modulus_gpa": {"mean": 109.503, "standard_error": 4.138, "cells": 6}, "refractive_index": {"mean": 2.101, "standard_error": 0.011, "cells": 4}, "static_dielectric_constant": {"mean": 14.188, "standard_error": 0.395, "cells": 4}, "mean_coordination": {"mean": 5.086, "standard_error": 0.043, "cells": 6}, "mean_bond_length_angstrom": {"mean": 2.065, "standard_error": 0.003, "cells": 6}, "formation_energy_ev_per_atom": {"mean": -1.891, "standard_error": 0.004, "cells": 6}, "reuss_lower_bound_on_youngs_modulus_gpa": 102.161, "neighbours": {"Al": {"O": {"number": 4.69, "median_distance_angstrom": 1.82}}, "In": {"O": {"number": 5.496, "median_distance_angstrom": 2.155}}, "O": {"Al": {"number": 0.395, "median_distance_angstrom": 1.82}, "In": {"number": 1.837, "median_distance_angstrom": 2.155}, "Sn": {"number": 0.456, "median_distance_angstrom": 2.059}, "Zn": {"number": 0.933, "median_distance_angstrom": 1.998}}, "Sn": {"O": {"number": 5.815, "median_distance_angstrom": 2.059}}, "Zn": {"O": {"number": 4.338, "median_distance_angstrom": 1.998}}}, "notes_on_the_results": {"remarks": ["1 of the 6 melts showed Bragg peaks at first, and ended amorphous only when cooled again, faster.", "HSE06's highest filled and lowest empty levels at Γ, which may be a defect's, lie 2.26, 2.32, 2.33, 2.42 eV apart in the cells. It puts the six levels on each side of the gap 1.16 eV further apart, on average, than r²SCAN does.", "No Tauc gap is given, since the fitted line ends below the cells' lowest transitions.", "The cells' own indices are 2.123, 2.115, 2.079, 2.087, and those cells' mean density is 6.082 g/cm³."]}, "run_times": ["r²SCAN response to a field in our DFT code, 4 runs (96 to 99 atoms): 25 to 28 s each on one H100."]}